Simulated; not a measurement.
{"formula": "SbF3", "space_group": "C2/m", "property": "Bader charges", "method": {"name": "r²SCAN+rVV10, with Bader's analysis of the density", "program": "our DFT code", "known_error": "In our tests on over 100 crystals, our DFT code's and VASP's mean charges of an element differed by 0.01 e in the median, and by about 0.3 e at most, in perchlorates, where our DFT code's match a calculation with all the electrons."}, "notes": ["A Bader charge is not an oxidation state: in a salt it's usually smaller, and in an alloy it also counts how the atoms share the space.", "Our own script averages the atoms' charges, and gives any maximum of the density on a bond between two like atoms of a non-metal or metalloid to those atoms.", "The values leave out spin–orbit coupling.", "The remaining notes are on the crystal's structure and ground state.", "The gap of a halide in r²SCAN+rVV10 is typically 25 to 35% too narrow, by our tests."], "structure": {"cell": {"a": 8.146, "b": 7.089, "c": 4.296, "beta": 90.72}, "sites": [["Sb", "4i", 0.2393, 0, 0.4017], ["F", "4i", 0.0859, 0, 0.742], ["F", "8j", 0.137, 0.3162, 0.3221]], "relaxed_in": "r²SCAN+rVV10", "starting_structure": "a calculated one from the Alexandria database"}, "values": {"mean_charges_e": {"Sb": 2.25, "F": -0.75}, "mean_basin_volumes_Å3": {"Sb": 18.6, "F": 14.5}}, "ground_state": {"method": "r²SCAN+rVV10", "program": "our DFT code", "energy_above_hull_meV_per_atom": 38, "magnetic_order": "none"}, "notes_on_the_results": {"notes": ["The remaining notes are on the crystal's structure and ground state.", "The crystal lies 38 meV per atom above another structure of this formula, a measured one (COD 1527327) in space group Ama2."]}, "run_times": {"this_property": ["Our DFT code, r²SCAN+rVV10 single point with Bader charges (8 atoms, 336 k-points): 22 s on 4 vCPUs (Intel Xeon)."]}}